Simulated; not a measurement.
{"formula": "Sr6BiO8", "space_group": "Fm-3m", "property": "optical response and colour of a metal", "method": {"name": "r²SCAN", "program": "dft", "known_error": "In our tests on 21 metals, its reflectance near 633 nm missed the measured one by 4 percentage points in the median, but by 19 to 28 in copper, TiN and AuAl₂, and in an earlier test by 38 in VN."}, "notes": ["The spectrum is that of independent particles, without local fields or spin–orbit coupling. The free electrons' damping isn't calculated, but taken as 0.1 eV. The transitions between bands are smeared by 0.1 eV, and their lifetimes, which would smooth peaks and dips, are left out.", "A reflectance is a flat surface's at normal incidence, and the colour is that of its mirror reflection in daylight. They and ε are means over polarisations. The film is free-standing and has that mean ε, and the sunlight is AM1.5G. The sphere is far smaller than the wavelength, and a value for a range is a mean over photon energy. The dip is the lowest clear local minimum from 390 to 750 nm, and its place is only rough.", "These are the figures of the magnetic order that is given, and can change much with that order. The plasma energy and colour can be far off if the moments are false.", "The lowest plasmon is taken as the first energy at which ε₁ rises through zero with an ε₂ under 2, or under 5 if that zero is sharp. The strongest peak of energy loss can lie far higher.", "The remaining notes are on the crystal's structure and ground state.", "Without a U, r²SCAN can turn an insulating oxide or halide with moments into a metal.", "r²SCAN can give a metal moments that are too large, or that the real one lacks, and can choose the wrong order."], "caution": "The crystal's structure or ground state is in some doubt; see the notes after the results.", "values": {"unscreened_plasma_energy_of_free_electrons_eV": 1.23, "lowest_plasmon_eV": 0.61, "interband_onset_eV": 2.4, "width_of_clear_window_above_plasmon_eV": 1.78, "reflectance_percent": {"450 nm": 10, "550 nm": 14, "633 nm": 11, "650 nm": 11}, "permittivity_at_633_nm": {"ε1": 4.0, "ε2": 0.03}, "dip_in_reflectance": {"wavelength_nm": 440, "reflectance_percent": 9}, "interband_ε2": {"0.5 eV": 0.0, "0.75 eV": 0.0, "1 eV": 0.0, "1.25 eV": 0.0, "1.5 eV": 0.0, "2 eV": 0.02, "3 eV": 0.25, "5 eV": 2.6}, "colour_CIELAB": {"L*": 43, "a*": -7, "b*": 6, "C*": 10}, "sunlight_absorbed_by_an_opaque_piece_percent": 89, "daylight_through_a_10_nm_film_percent": 92, "absorption_of_a_small_sphere_in_water_um2_per_um3": {"400 to 700 nm": 2.7, "700 to 1350 nm": 0.24}, "mean_interband_ε2_from_800_to_2500_nm": 0.0}, "structure": {"cell": {"a": 10.247}, "sites": [["Sr", "24d", 0, 0.25, 0.25], ["Bi", "4a", 0, 0, 0], ["O", "8c", 0.25, 0.25, 0.25], ["O", "24e", 0.2218, 0, 0]], "relaxed_in": "r²SCAN", "starting_structure": "a calculated one from the Alexandria database"}, "ground_state": {"method": "r²SCAN", "program": "dft", "energy_above_hull_meV_per_atom": 34, "magnetic_order": "ferromagnetic", "kind_of_order_is_decided_in_this_method": false}, "notes_on_the_results": {"notes": ["With the transitions between bands, the lowest plasmon lies at 0.61 eV, where the mean ε₁ rises through zero and ε₂, with the free electrons' part, is 0.64.", "Up to 8 eV, the mean ε₂ of the transitions between bands has 5 peaks, of which the lowest in energy and the most prominent are 1.4 at 2.6 eV, 2.1 at 3.7 eV, 3.2 at 4.8 eV and 6.4 at 7.2 eV. It first reaches 1 at 2.40 eV. It stays under 1 from the plasmon up to 2.40 eV, which is a clear window of 1.78 eV.", "Between 0.5 and 5 eV, a small sphere of it in water absorbs with its most prominent peak at 3.80 eV, where its cross-section for each volume is 14 μm² per μm³ and ε is 3.6 + 1.9i. By 5 eV that cross-section has risen further, to 26. The sphere's plasmon needs ε₁ near −3.5 and a small ε₂.", "The remaining notes are on the crystal's structure and ground state.", "The magnetic order is undecided, since the lowest states are too close to rank with confidence.", "The ground state's Fermi level lies about 1.0 eV above a gap of about 1.0 eV, with 1 electron between them for every 15 atoms, and about 0.5 eV below a gap of about 2.3 eV, with 1 hole between them for every 15 atoms.", "By the formula's charges, its Bi has a partly filled s shell, so in the real crystal those ions may split into two valences, and have no moments. In our tests the lowest forms of BaBiO₃, SrBiO₃ and BiO₂ had two Bi sites and no moments."]}, "run_times": {"this_property": ["r²SCAN single point with independent-particle optics (15 atoms, 7×7×7 k-mesh, 109 empty bands, spin-polarised): 13 min on 4 vCPUs (AMD EPYC)."]}}